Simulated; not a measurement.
{"formula": "Ti2O2(PO4)", "space_group": "C2/m", "property": "altermagnetism and spin splitting", "method": {"name": "r²SCAN+U (U = 1.4 eV on Ti)", "program": "dft", "known_error": "Its classing of a given order agreed with a second analysis for all 137 antiferromagnets in our tests, so it is as sure as the calculated order and structure."}, "notes": ["These values belong to the calculated collinear order, which may well not be the real one, and another order would have others.", "The remaining notes are on the crystal's structure and ground state.", "r²SCAN+U can choose the wrong magnetic order, or give one to a crystal that really has none.", "A U can give moments to a compound with one d electron that really has none, as it does the metal SrVO₃, and VO₂, whose ions really pair.", "With a U, an order of the d orbitals can distort a crystal far more than it really does."], "caution": "The crystal's structure or ground state is in some doubt; see the notes after the results.", "values": {"is_altermagnet": false, "largest_spin_moment_within_a_sphere_μB": 0.61}, "structure": {"cell": {"a": 13.287, "b": 9.515, "c": 5.878, "beta": 111.33}, "sites": [["Ti", "4i", 0.1531, 0, 0.3485], ["Ti", "4i", 0.3249, 0, 0.9905], ["P", "4g", 0, 0.2478, 0], ["O", "4i", 0.2356, 0, 0.6822], ["O", "4i", 0.2525, 0, 0.1867], ["O", "8j", 0.0558, 0.1576, 0.2256], ["O", "8j", 0.0832, 0.3419, 0.9472]], "relaxed_in": "r²SCAN+U (U = 1.4 eV on Ti)", "starting_structure": "a calculated one from the Alexandria database"}, "ground_state": {"method": "r²SCAN+U", "program": "dft", "energy_above_hull_meV_per_atom": 168, "magnetic_order": "antiferromagnetic", "kind_of_order_is_decided_in_this_method": false}, "notes_on_the_results": {"notes": ["In the calculated order, spins are opposed in all of the Ti1–Ti1 pairs at 4.61 Å and in all at 5.00 Å. An element's sites are numbered as they come in the structure. The real crystal's pattern can be another.", "It isn't an altermagnet, since an inversion takes one spin's atoms to the other's, which makes the two spins' bands the same at every k-point. None of the orders that were searched is one.", "The remaining notes are on the crystal's structure and ground state.", "The crystal's relaxation began in space group Ibam with 18 atoms in the primitive cell, and didn't keep that symmetry.", "The magnetic order is undecided, since the lowest states are too close to rank with confidence.", "The gap depends on the order: in r²SCAN+U and on the same k-points, another state, with a net moment of 1.0 μB per formula unit, has a gap that is 0.14 eV narrower."]}}